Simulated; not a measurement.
{"formula": "NbO2", "space_group": "P2_1/c", "property": "electric field gradients and quadrupole couplings", "method": {"name": "r²SCAN", "program": "dft", "known_error": "In our tests on 74 crystals, 83 quadrupole couplings of various elements lay typically 10% from the measured ones, and within 25% four times in five, though small ones can be far off."}, "notes": ["The gradients are for atoms at rest. Vzz is the tensor's principal value of largest size. A coupling is the size of eQVzz/h, for the isotope's tabulated quadrupole moment Q (Stone, IAEA, INDC(NDS)-0833, 2021). A site's number counts its element's sites in the structure's order."], "caution": "Some of these results are doubtful; see the notes after them.", "values": {"sites": {"Nb": {"Vzz_1e21_V_per_m2": 2.54, "asymmetry": 0.9, "Vzz_axis": "at 68° to its shortest bond (to O)", "isotope": "93Nb", "quadrupole_coupling_size_MHz": 19.7, "highest_NQR_line_MHz": 3.05}, "O1": {"Vzz_1e21_V_per_m2": -1.64, "asymmetry": 0.31, "isotope": "17O", "quadrupole_coupling_size_MHz": 1.02, "highest_NQR_line_MHz": 0.299}, "O2": {"Vzz_1e21_V_per_m2": 3.87, "asymmetry": 0.63, "isotope": "17O", "quadrupole_coupling_size_MHz": 2.4, "highest_NQR_line_MHz": 0.674}}}, "structure": {"cell": {"a": 5.093, "b": 4.862, "c": 5.685, "beta": 92.81}, "sites": [["Nb", "4e", 0.2299, 0.02, 0.1279], ["O", "4e", 0.1051, 0.7404, 0.8667], ["O", "4e", 0.4082, 0.2091, 0.8743]], "relaxed_in": "r²SCAN", "starting_structure": "a calculated one from the Open Quantum Materials Database"}, "ground_state": {"method": "r²SCAN", "program": "dft", "energy_above_hull_meV_per_atom": 43, "magnetic_order": "none"}, "notes_on_the_results": {"notes": ["By Löwdin's projections, Nb's d orbitals hold 3.25 electrons, and dxy + dx²−y² − (dxz + dyz)/2 − dz² is −0.06, with z along the axis of Vzz. These counts move charge from anions to cations, so they compare only between sites with like neighbours, and to about 0.03 electron. A positive imbalance makes Vzz more positive, but uneven p orbitals, which aren't counted, often outweigh it.", "At O1 and O2, a coarser mesh of k-points may change the gradient by up to a quarter, or by 0.04 × 10²¹ V/m² where it is small.", "Where the asymmetry is near 1, Vzz's sign and axis say little.", "The remaining notes are on the crystal's structure and ground state.", "The crystal's relaxation began in space group Pbcn with 12 atoms in the primitive cell, and didn't keep that symmetry.", "The crystal lies 43 meV per atom above another structure of this formula, one from the Materials Project in space group I4_1/a.", "The ground state's bands, in r²SCAN, touch or overlap only slightly, and that functional can close a real gap."]}, "run_times": {"this_property": ["r²SCAN single point with electric field gradients, 2 runs (12 atoms): 70 s (588 k-points) and 90 s (1,296 k-points) on 4 vCPUs (Intel Xeon).", "r²SCAN single point (12 atoms, 588 k-points): 47 s on 4 vCPUs (Intel Xeon).", "Together these used 14 vCPU-minutes."]}}